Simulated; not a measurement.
{"formula": "Sn6PTe3Se2", "space_group": "C2/m", "property": "Mössbauer parameters", "of": {"nucleus": "119Sn"}, "method": {"name": "r²SCAN+rVV10", "program": "dft", "known_error": "In our tests its isomer shifts missed 27 measured ones by 0.12 mm/s on average, and its splittings were typically a quarter off, and too large for tin(II)."}, "notes": ["The parameters are for atoms at rest. Velocities are for the γ ray of 23.87 keV. The splitting has the sign of eQVzz, for the excited level's tabulated quadrupole moment Q of −132 mb (Stone, IAEA, INDC(NDS)-0833, 2021). A site's number counts its element's sites in the structure's order.", "The isomer shift is against CaSnO₃ or SnO₂, from the density at the nucleus by a straight line that is fitted to the measured shifts of 27 sites. How well it ranks similar crystals hasn't been tested.", "Spin–orbit coupling is left out, which can move the gradients at and beside Sn and Te. In our tests it moved some heavy elements' by next to nothing, and Bi's in Bi₂Se₃ by over half."], "values": {"sites": {"Sn1": {"isomer_shift_mm_per_s": 3.33, "quadrupole_splitting_mm_per_s": 0.33, "Vzz_1e21_V_per_m2": -3.98, "asymmetry": 0.12, "Vzz_axis": "along its bonds to P and Te"}, "Sn2": {"isomer_shift_mm_per_s": 3.33, "quadrupole_splitting_mm_per_s": 0.35, "Vzz_1e21_V_per_m2": -4.22, "asymmetry": 0.08, "Vzz_axis": "towards a neighbouring P"}}, "mean_isomer_shift_mm_per_s": 3.33}, "structure": {"cell": {"a": 7.424, "b": 12.871, "c": 7.442, "beta": 109.32}, "sites": [["Sn", "4i", 0.24, 0, 0.7681], ["Sn", "8j", 0.2335, 0.1582, 0.2242], ["P", "2a", 0, 0, 0], ["Te", "2d", 0, 0.5, 0.5], ["Te", "4h", 0, 0.1683, 0.5], ["Se", "4g", 0, 0.3319, 0]], "relaxed_in": "r²SCAN+rVV10", "starting_structure": "a calculated one from the Alexandria database"}, "ground_state": {"method": "r²SCAN+rVV10", "program": "dft", "energy_above_hull_meV_per_atom": 46, "magnetic_order": "none"}, "notes_on_the_results": {"notes": ["By Löwdin's projections, Sn1's valence shell holds 1.82 s and 1.94 p electrons, of which the p orbital along the axis of Vzz holds 0.67 electrons, and the two across it 0.63 each on average; Sn2's valence shell holds 1.81 s and 1.93 p electrons, of which the p orbital along the axis of Vzz holds 0.67 electrons, and the two across it 0.63 each on average. These counts move charge from anions to cations, so they compare only between sites with like neighbours, and to about 0.03 electron. In our tests an imbalance of under 0.2 electron followed the gradient poorly. In a few test crystals an s electron was worth about +3.6 mm/s of shift, and a p electron −0.4."]}, "run_times": {"this_property": ["r²SCAN+rVV10 single point with electric field gradients, 2 runs (12 atoms): 21 s (288 k-points) and 27 s (576 k-points) on 16 vCPUs (AMD EPYC).", "r²SCAN+rVV10 single point (12 atoms, 288 k-points): 58 s on 16 vCPUs (AMD EPYC).", "Together these used 28 vCPU-minutes."]}}